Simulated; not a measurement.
{"formula": "HgPu2F7", "space_group": "P-1", "property": "Bader charges", "method": {"name": "r²SCAN+U (U = 1 eV on Pu), with Bader's analysis of the density", "program": "our DFT code", "known_error": "In our tests on over 100 crystals, our DFT code's and VASP's mean charges of an element differed by 0.01 e in the median, and by about 0.3 e at most, in perchlorates, where our DFT code's match a calculation with all the electrons."}, "notes": ["A Bader charge is not an oxidation state: in a salt it's usually smaller, and in an alloy it also counts how the atoms share the space.", "Our own script averages the atoms' charges, and gives any maximum of the density on a bond between two like atoms of a non-metal or metalloid to those atoms.", "Electrons between the atoms, as in an electride, count as an atom's unless the density has a maximum there.", "The values leave out spin–orbit coupling.", "The remaining notes are on the crystal's structure and ground state.", "An order of f orbitals can distort a crystal far more here than it really does.", "r²SCAN+U can choose the wrong magnetic order, or give one to a crystal that really has none."], "caution": "The crystal's structure or ground state is in some doubt; see the notes after the results.", "structure": {"cell": {"a": 4.489, "b": 6.96, "c": 7.04, "alpha": 118.29, "beta": 92.09, "gamma": 91.15}, "sites": [["Hg", "1a", 0, 0, 0], ["Pu", "2i", 0.4824, 0.6273, 0.307], ["F", "1f", 0.5, 0, 0.5], ["F", "2i", 0.0156, 0.3465, 0.7225], ["F", "2i", 0.3186, 0.632, 0.6096], ["F", "2i", 0.4904, 0.3146, 0.9852]], "relaxed_in": "r²SCAN+U (U = 1 eV on Pu)", "starting_structure": "a calculated one from the Alexandria database"}, "values": {"mean_charges_e": {"Hg": 0.08, "Pu": 2.62, "F": -0.76}, "mean_basin_volumes_Å3": {"Hg": 44.1, "Pu": 17.4, "F": 16.1}}, "ground_state": {"method": "r²SCAN+U", "program": "our DFT code", "energy_above_hull_meV_per_atom": 145, "magnetic_order": "ferromagnetic", "kind_of_order_is_decided_in_this_method": false}, "notes_on_the_results": {"notes": ["The remaining notes are on the crystal's structure and ground state.", "The crystal's relaxation moved far from the starting structure.", "The crystal's relaxation began in space group Cmmm with 10 atoms in the primitive cell, and didn't keep that symmetry.", "The ground state's moments on plutonium are the spins alone, without the orbital moments that spin–orbit coupling brings. The real moments on plutonium, and their order, may be quite different, or they may vanish.", "The magnetic order is undecided, since the lowest states are too close to rank with confidence.", "The crystal comes out as a metal with its U, which suits insulators: a U favours moments, and an order of charges or orbitals that would open a gap can be missed."]}, "run_times": {"this_property": ["Our DFT code, r²SCAN+U single point with Bader charges (10 atoms, 576 k-points, spin-polarised): 2.4 min on 16 vCPUs (Intel Xeon)."]}}